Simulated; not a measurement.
{"series": "Scattering at the faces of NiSi (MnP type), with about 8 O atoms on each nm², laid at random and annealed", "what_changes": "the face", "about": "These values are gathered from the members' own records, and the series may have further members that aren't given here. A pair of members is compared in the methods that have both. The methods disagree on it if two put it in opposite orders, each by more than any stated margin, and it's otherwise too close to tell if one is within that margin. Signs are counted likewise. A percentage is null where the mean size is within the margin. Agreement between methods doesn't show that they're right.", "quantities": [{"quantity": "drift_lost", "methods_and_checks": ["Plane-wave PAW DFT in the DFT code gave the probabilities with which the face reflects each Bloch state at the Fermi level of a half-infinite crystal into each other one. Boltzmann's equation then gave what that costs a current along the face, with the crystal's own band velocities and one mean free path for all states. Nothing is fitted. Structures were relaxed in r²SCAN (with rVV10 under a sheet), in cells about 1 nm wide, but for steps and ordered layers. A learned potential first relaxed any defects and roughness, and annealed or melted any cover that was laid at random, which may have ordered. All methods share those structures. Faces and their endings were chosen by their geometry, and not by their energies. drift_lost is 0 for a face that keeps every electron's velocity along it, and 1 for a diffuse one, and it passes 1 where electrons are turned back. One minus it is the specularity that gives a thick film the same resistivity under Fuchs' boundary condition on this crystal's own Fermi surface. That isn't the one that the free-electron formula would fit, nor the share that keeps its wavevector. The added resistivity times the thickness is for one such face on a film that is much thicker than the mean free path, and doesn't depend on that path. Both are means over the current's directions in the face, unless one is named. A point defect's cross-section is the rise in drift_lost over the flat bare face's, times the area for each defect. The atoms are frozen. Left out are roughness on scales beyond the cell, any conduction by surface states or by a covering layer itself, collisions while an electron lingers at the face, and a thin film's own quantised bands. This method missed its lab check. The main method differed from 14 measured rises in resistivity of thin single-crystal films, of 6 elemental metals, by a factor of 1.8 on average (all too low), with a guessed roughness or cover and the other face diffuse. In the one magnet it was over fourfold too low. It differed from 12 measured effects of covering or roughening a face by a factor of 2.0 on average, and on differences between one metal's covers did hardly better than predicting none. Nearly all of those measurements are from one laboratory. No compound has a firm check. Earlier calculations of scattering at faces missed too. For adsorbates in eight small cells, a cutoff of 570 eV, a thicker slab and a denser self-consistent mesh each moved drift_lost by at most 1.5%, four times the summed k-points by at most 3% (but one bare face's by 7%), and a deeper and finer relaxation by at most 6%. Cells 1.5 times as wide moved it by at most 3% for four rough faces and by +13% for an oxidised one, and raised four lone adsorbates' cross-sections by 0 to 23%. A smearing of 0.2 eV can itself change a face's reflections. Quantum wave packets, in tight-binding models fitted to DFT, were run on wide unrelaxed films 4 to 10 nm thick, with a lifetime of 15 fs. Their rise over the bulk's resistivity was the following multiple of this model's for the same finite film: 1.07 to 1.4 for rough Cu(111) and Cu(100), 1.4 to 1.6 for rough Rh(111), 1.6 to 2.4 for rough Mo(100), 0.8 to 0.9 for flat Cu(111), 1.2 to 1.3 for flat Rh(111), and 1.6 to 1.9 for flat Mo(100). On flat Cu(100) they gave a rise of 2 to 4%, where this model gives under 0.5%."], "members": [{"member": "NiSi(001), ending in Si that lies 0.59 Å above the next layer, of Ni", "note": "In this cell the flat bare face is reconstructed, with its outermost atoms 0.31 Å rms off the crystal's period. It may differ in another cell or when warm. Its own record has a further doubt.", "r²SCAN": 0.601, "PBEsol": 0.6, "LAK": 0.605}, {"member": "NiSi(010)", "r²SCAN": 0.803, "PBEsol": 0.803, "LAK": 0.801}], "agreement": {"margin": 0.02, "all methods": {"on_each_member's_sign": {"agree": 2, "disagree": 0}, "on_each_pair's_order": {"agree": 1, "disagree": 0}}, "PBEsol against r²SCAN": {"on_each_member's_sign": {"agree": 2, "disagree": 0}, "on_each_pair's_order": {"agree": 1, "disagree": 0}, "mean_difference": -0.0005, "mean_absolute_difference_as_percent_of_the_mean_size": 0.1, "mean_absolute_difference_in_changes_between_members_as_percent_of_their_mean_size": 0.5}, "LAK against r²SCAN": {"on_each_member's_sign": {"agree": 2, "disagree": 0}, "on_each_pair's_order": {"agree": 1, "disagree": 0}, "mean_difference": 0.001, "mean_absolute_difference_as_percent_of_the_mean_size": 0.4, "mean_absolute_difference_in_changes_between_members_as_percent_of_their_mean_size": 3.0}}}, {"quantity": "one face's added resistivity times the film's thickness, in µΩ cm nm", "methods_and_checks": ["Plane-wave PAW DFT in the DFT code gave the probabilities with which the face reflects each Bloch state at the Fermi level of a half-infinite crystal into each other one. Boltzmann's equation then gave what that costs a current along the face, with the crystal's own band velocities and one mean free path for all states. Nothing is fitted. Structures were relaxed in r²SCAN (with rVV10 under a sheet), in cells about 1 nm wide, but for steps and ordered layers. A learned potential first relaxed any defects and roughness, and annealed or melted any cover that was laid at random, which may have ordered. All methods share those structures. Faces and their endings were chosen by their geometry, and not by their energies. drift_lost is 0 for a face that keeps every electron's velocity along it, and 1 for a diffuse one, and it passes 1 where electrons are turned back. One minus it is the specularity that gives a thick film the same resistivity under Fuchs' boundary condition on this crystal's own Fermi surface. That isn't the one that the free-electron formula would fit, nor the share that keeps its wavevector. The added resistivity times the thickness is for one such face on a film that is much thicker than the mean free path, and doesn't depend on that path. Both are means over the current's directions in the face, unless one is named. A point defect's cross-section is the rise in drift_lost over the flat bare face's, times the area for each defect. The atoms are frozen. Left out are roughness on scales beyond the cell, any conduction by surface states or by a covering layer itself, collisions while an electron lingers at the face, and a thin film's own quantised bands. This method missed its lab check. The main method differed from 14 measured rises in resistivity of thin single-crystal films, of 6 elemental metals, by a factor of 1.8 on average (all too low), with a guessed roughness or cover and the other face diffuse. In the one magnet it was over fourfold too low. It differed from 12 measured effects of covering or roughening a face by a factor of 2.0 on average, and on differences between one metal's covers did hardly better than predicting none. Nearly all of those measurements are from one laboratory. No compound has a firm check. Earlier calculations of scattering at faces missed too. For adsorbates in eight small cells, a cutoff of 570 eV, a thicker slab and a denser self-consistent mesh each moved drift_lost by at most 1.5%, four times the summed k-points by at most 3% (but one bare face's by 7%), and a deeper and finer relaxation by at most 6%. Cells 1.5 times as wide moved it by at most 3% for four rough faces and by +13% for an oxidised one, and raised four lone adsorbates' cross-sections by 0 to 23%. A smearing of 0.2 eV can itself change a face's reflections. Quantum wave packets, in tight-binding models fitted to DFT, were run on wide unrelaxed films 4 to 10 nm thick, with a lifetime of 15 fs. Their rise over the bulk's resistivity was the following multiple of this model's for the same finite film: 1.07 to 1.4 for rough Cu(111) and Cu(100), 1.4 to 1.6 for rough Rh(111), 1.6 to 2.4 for rough Mo(100), 0.8 to 0.9 for flat Cu(111), 1.2 to 1.3 for flat Rh(111), and 1.6 to 1.9 for flat Mo(100). On flat Cu(100) they gave a rise of 2 to 4%, where this model gives under 0.5%."], "members": [{"member": "NiSi(001), ending in Si that lies 0.59 Å above the next layer, of Ni", "note": "In this cell the flat bare face is reconstructed, with its outermost atoms 0.31 Å rms off the crystal's period. It may differ in another cell or when warm. Its own record has a further doubt.", "r²SCAN": 10.62, "PBEsol": 10.4, "LAK": 10.86}, {"member": "NiSi(010)", "r²SCAN": 17.43, "PBEsol": 17.46, "LAK": 17.43}], "agreement": {"margin": 0.3, "all methods": {"on_each_member's_sign": {"agree": 2, "disagree": 0}, "on_each_pair's_order": {"agree": 1, "disagree": 0}}, "PBEsol against r²SCAN": {"on_each_member's_sign": {"agree": 2, "disagree": 0}, "on_each_pair's_order": {"agree": 1, "disagree": 0}, "mean_difference": -0.095, "mean_absolute_difference_as_percent_of_the_mean_size": 0.9, "mean_absolute_difference_in_changes_between_members_as_percent_of_their_mean_size": 3.7}, "LAK against r²SCAN": {"on_each_member's_sign": {"agree": 2, "disagree": 0}, "on_each_pair's_order": {"agree": 1, "disagree": 0}, "mean_difference": 0.12, "mean_absolute_difference_as_percent_of_the_mean_size": 0.9, "mean_absolute_difference_in_changes_between_members_as_percent_of_their_mean_size": 3.5}}}]}